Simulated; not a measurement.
{"formula": "Sc2Co", "space_group": "I4/mcm", "property": "a calculation that gave no result", "of": "relaxed structure and ground state", "method": {"name": "MS2", "program": "VASP 6.6.1", "in_general": "The crystal is relaxed with density functional theory in VASP, a plane-wave PAW code, using MS2, a meta-GGA functional, with spin. DFT starts from a learned potential's guess (PET-MAD or PET-OMat) where that lies near the starting structure, and from the starting structure too where the guess goes far. A few collinear magnetic orders are tried wherever a moment survives, and the relaxation keeps the starting symmetry unless such an order lowers it. All this is at 0 K, for perfectly ordered crystals, without zero-point energy, spin–orbit coupling, a Hubbard U or long-range dispersion forces. VASP gives the energies, forces and stresses, and our own optimiser moves the atoms and the cell, with the stress corrected for the finite cutoff. In our tests, runs on one structure settled in states up to 0.17 eV per atom apart, and volumes were up to 8% too small."}, "notes": ["Its times may leave out other runs that it had begun."], "structure": {"relaxed_in": null, "starting_structure": "a measured one from the Crystallography Open Database", "before_relaxation": {"space_group": "I4/mcm", "cell": {"a": 6.377, "c": 5.618}, "sites": [["Sc", "8h", 0.1744, 0.6744, 0], ["Co", "4a", 0, 0, 0.25]]}}, "notes_on_the_results": {"notes": ["The electrons settled in another state when the bands were calculated."]}, "run_times": {"this_calculation": ["VASP, MS2 single point, 9 runs: from 4.6 min (6 atoms, 6×6×6 k-mesh, light settings) to 88 min (12 atoms, 108 k-points, spin-polarised, light settings) on 4 vCPUs, summing to 3.7 h.", "VASP, MS2 single point, 8 runs (spin-polarised): from 12 min (6 atoms, 8×8×8 k-mesh) to 2.4 h (24 atoms, 64 k-points, light settings) on 16 vCPUs (AMD EPYC), summing to 7.1 h.", "The learned potential PET-OMat, finite-difference Hessian to precondition DFT's relaxation, 8 runs (6 atoms): 7 to 11 s each on 4 vCPUs, summing to 77 s.", "VASP, MS2 relaxation, 9 runs (6 atoms): from 8.0 min (192 k-points, 3 steps) to 97 min (192 k-points, spin-polarised, 5 steps) on 16 vCPUs, summing to 6.0 h.", "VASP, MS2 single point with band energies, 2 runs (6 atoms, 8×8×8 k-mesh, bands at 106 k-points, spin-polarised): 15 to 16 min each on 16 vCPUs (AMD EPYC).", "Together these used 233 vCPU-hours."]}}